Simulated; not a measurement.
{"formula": "Cu", "space_group": "Fm-3m", "property": "sound speeds, the Debye temperature, and rough estimates of the thermal conductivity", "method": {"name": "Christoffel's equation for sound, starting from the crystal as relaxed in AM05", "program": "VASP 6.6.1", "run_in": "AM05", "by_quantity": ["Debye temperature, longitudinal speed of sound, transverse speed of sound: AM05, from the elastic constants"], "in_general": "The elastic constants, from strained cells in the ground state's own method, give the speeds and the Debye temperature. Cahill's model gives the conductivity of a glass, and Slack's formula a rough one for the crystal, with no scattering calculated and the anharmonicity guessed from Poisson's ratio. In our test on 51 measured crystals, with r²SCAN's elastic constants, Slack's was typically off by a factor of 2.6, either way. The ground state's own program gives the stresses. Our own scripts fit the elastic constants to them, and apply the published formulas."}, "structure": {"cell": {"a": 3.564}, "sites": [["Cu", "4a", 0, 0, 0]], "relaxed_in": "AM05", "starting_structure": "a measured one from the Crystallography Open Database"}, "values": {"longitudinal_sound_speed_of_a_polycrystal_in_km/s": 5.15, "shear_sound_speed_of_a_polycrystal_in_km/s": 2.56, "Debye_mean_of_the_sound_speeds_in_km/s": 2.81, "highest_sound_speed_in_any_direction_in_km/s": 5.62, "lowest_sound_speed_in_any_direction_in_km/s": 1.82, "acoustic_impedance_of_a_polycrystal_in_MRayl": 48.1, "Debye_temperature_from_the_elastic_constants_in_K": 373, "least_lattice_thermal_conductivity_at_300_K_by_Cahill's_model_in_W/(m_K)": 1.0, "lattice_thermal_conductivity_at_300_K_by_Slack's_formula_in_W/(m_K)": null}, "notes_on_the_results": {"notes": ["Sound, from the elastic constants by VASP's AM05: in a polycrystal 5.15 km/s lengthwise and 2.56 in shear, from a bulk modulus of 166 GPa, a shear modulus of 60.9 GPa and a density of 9.33 g/cm³. Its acoustic impedance is 48.1 MRayl.", "The three waves' speeds in km/s are 4.72, 3.21 and 3.21 along a. Over all directions they range from 1.82 to 5.62.", "Debye temperature: 373 K, from a mean speed of 2.81 km/s, which is over the single crystal's directions and weights the slowest waves most.", "Cahill's model gives 1.00 W/(m K) at 300 K for the conductivity that its lattice would have as a glass, which is roughly the least that it could have.", "In AM05 it is a metal, whose electrons carry and scatter heat, so Slack's estimate is left out."]}, "run_times": {"this_calculation": ["The learned potential PET-OMat, finite-difference Hessian to precondition DFT's relaxation, 2 runs (1 atom): 1 s each on 4 vCPUs (AMD EPYC).", "VASP, AM05 relaxation in a fixed cell for the elastic constants, 2 runs (1 atom, 32×32×32 k-mesh, 1 step): 71 to 95 s each on 16 vCPUs.", "Together these used 44 vCPU-minutes."]}}